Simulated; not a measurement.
{"series": "Ions by the loss of Cp from MoCpHₙ, in the gas", "what_changes": "the number of H ligands, n", "about": "These values are gathered from the members' own records, and the series may have further members that aren't given here. A pair of members is compared in the methods that have both. The methods disagree on it if two put it in opposite orders, each by more than any stated margin, and it's otherwise too close to tell if one is within that margin. Signs are counted likewise. A percentage is null where the mean size is within the margin. Agreement between methods doesn't show that they're right.", "quantities": [{"quantity": "the threshold at 0 K of dissociative attachment, with the electron on what is lost, in eV", "methods_and_checks": ["A threshold is the least energy that an electron has to bring for the parts at rest, with no barrier or resonance calculated, and a negative one means that the step gives out energy. Single points in PySCF, in a triple-zeta basis with diffuse functions (quadruple zeta for CCSD(T)), on ωB97X-D3(BJ) structures, with a shared spin–orbit shift and, unless the value is vertical, zero-point energy. A member may never have been made. Each ion has the lowest form that any start reached. Other isomers weren't searched for, and may lie lower. Thresholds of attachment aren't checked against measurements."], "members": [{"member": "e⁻ + MoCp → Mo + Cp⁻", "ωB97M-V": 0.59, "PBE0-D3(BJ)": 0.47, "r²SCAN-D4": 0.41, "B2GP-PLYP-D3(BJ)": 0.65, "CCSD(T)": 0.54}, {"member": "e⁻ + MoCpH → MoH + Cp⁻", "note": "The quintet of MoCpH lies too close to its triplet to be sure of its spin.", "ωB97M-V": 1.35, "PBE0-D3(BJ)": 1.21, "r²SCAN-D4": 1.09, "B2GP-PLYP-D3(BJ)": 1.51, "CCSD(T)": 1.43}, {"member": "e⁻ + MoCpH2 → MoH2 + Cp⁻", "ωB97M-V": 1.71, "PBE0-D3(BJ)": 1.63, "r²SCAN-D4": 1.54, "B2GP-PLYP-D3(BJ)": 1.81, "CCSD(T)": 1.78}], "agreement": {"margin": 0.05, "all methods": {"on_each_member's_sign": {"agree": 3, "disagree": 0}, "on_each_pair's_order": {"agree": 3, "disagree": 0}}, "PBE0-D3(BJ) against ωB97M-V": {"on_each_member's_sign": {"agree": 3, "disagree": 0}, "on_each_pair's_order": {"agree": 3, "disagree": 0}, "mean_difference": -0.113, "mean_absolute_difference_as_percent_of_the_mean_size": 9.3, "mean_absolute_difference_in_changes_between_members_as_percent_of_their_mean_size": 5.4}, "r²SCAN-D4 against ωB97M-V": {"on_each_member's_sign": {"agree": 3, "disagree": 0}, "on_each_pair's_order": {"agree": 3, "disagree": 0}, "mean_difference": -0.203, "mean_absolute_difference_as_percent_of_the_mean_size": 16.7, "mean_absolute_difference_in_changes_between_members_as_percent_of_their_mean_size": 8.0}, "B2GP-PLYP-D3(BJ) against ωB97M-V": {"on_each_member's_sign": {"agree": 3, "disagree": 0}, "on_each_pair's_order": {"agree": 3, "disagree": 0}, "mean_difference": 0.107, "mean_absolute_difference_as_percent_of_the_mean_size": 8.8, "mean_absolute_difference_in_changes_between_members_as_percent_of_their_mean_size": 8.9}, "CCSD(T) against ωB97M-V": {"on_each_member's_sign": {"agree": 3, "disagree": 0}, "on_each_pair's_order": {"agree": 3, "disagree": 0}, "mean_difference": 0.0333, "mean_absolute_difference_as_percent_of_the_mean_size": 5.5, "mean_absolute_difference_in_changes_between_members_as_percent_of_their_mean_size": 11.6}}}, {"quantity": "the threshold at 0 K of dissociative ionisation, in eV", "methods_and_checks": ["A threshold is the least energy that an electron has to bring for the parts at rest, with no barrier or resonance calculated, and a negative one means that the step gives out energy. Single points in PySCF, in a triple-zeta basis with diffuse functions (quadruple zeta for CCSD(T)), on ωB97X-D3(BJ) structures, with a shared spin–orbit shift and, unless the value is vertical, zero-point energy. A member may never have been made. Each ion has the lowest form that any start reached. Other isomers weren't searched for, and may lie lower. The check that follows covers only the members that are marked as within it. On 16 measured thresholds of dissociative ionisation (of halomethanes, three hydrides and three carbonyls), ωB97M-V is off by a mean of 0.25 eV (2.1%), which passes the limit of 3% that was set beforehand, as do its trends."], "members": [{"member": "e⁻ + MoCp → Mo⁺ + Cp + 2 e⁻", "ωB97M-V": 9.29, "PBE0-D3(BJ)": 9.4, "r²SCAN-D4": 9.57, "B2GP-PLYP-D3(BJ)": 9.45, "CCSD(T)": 9.44}, {"member": "e⁻ + MoCpH → MoH⁺ + Cp + 2 e⁻", "note": "CCSD(T) is unsure, since its triples move it by 0.64 eV for this value. The quintet of MoCpH lies too close to its triplet to be sure of its spin.", "ωB97M-V": 10.61, "PBE0-D3(BJ)": 10.65, "r²SCAN-D4": 10.69, "B2GP-PLYP-D3(BJ)": 10.9, "CCSD(T)": 10.89}, {"member": "e⁻ + MoCpH2 → MoH2⁺ (rearranged) + Cp + 2 e⁻", "note": "MoH2⁺ has 1 new H–H contact at a bonding distance (0.77 Å). So this value isn't comparable with an intact ion's.", "ωB97M-V": 10.49, "PBE0-D3(BJ)": 10.47, "r²SCAN-D4": 10.55, "B2GP-PLYP-D3(BJ)": 10.6, "CCSD(T)": 10.61}], "agreement": {"margin": 0.05, "all methods": {"on_each_member's_sign": {"agree": 3, "disagree": 0}, "on_each_pair's_order": {"agree": 3, "disagree": 0}}, "PBE0-D3(BJ) against ωB97M-V": {"on_each_member's_sign": {"agree": 3, "disagree": 0}, "on_each_pair's_order": {"agree": 3, "disagree": 0}, "mean_difference": 0.0433, "mean_absolute_difference_as_percent_of_the_mean_size": 0.6, "mean_absolute_difference_in_changes_between_members_as_percent_of_their_mean_size": 9.8}, "r²SCAN-D4 against ωB97M-V": {"on_each_member's_sign": {"agree": 3, "disagree": 0}, "on_each_pair's_order": {"agree": 3, "disagree": 0}, "mean_difference": 0.14, "mean_absolute_difference_as_percent_of_the_mean_size": 1.4, "mean_absolute_difference_in_changes_between_members_as_percent_of_their_mean_size": 16.7}, "B2GP-PLYP-D3(BJ) against ωB97M-V": {"on_each_member's_sign": {"agree": 3, "disagree": 0}, "on_each_pair's_order": {"agree": 3, "disagree": 0}, "mean_difference": 0.187, "mean_absolute_difference_as_percent_of_the_mean_size": 1.8, "mean_absolute_difference_in_changes_between_members_as_percent_of_their_mean_size": 13.6}, "CCSD(T) against ωB97M-V": {"on_each_member's_sign": {"agree": 3, "disagree": 0}, "on_each_pair's_order": {"agree": 3, "disagree": 0}, "mean_difference": 0.183, "mean_absolute_difference_as_percent_of_the_mean_size": 1.8, "mean_absolute_difference_in_changes_between_members_as_percent_of_their_mean_size": 12.1}}}, {"quantity": "the threshold at 0 K of dissociative attachment, with the electron on what remains, in eV", "methods_and_checks": ["A threshold is the least energy that an electron has to bring for the parts at rest, with no barrier or resonance calculated, and a negative one means that the step gives out energy. Single points in PySCF, in a triple-zeta basis with diffuse functions (quadruple zeta for CCSD(T)), on ωB97X-D3(BJ) structures, with a shared spin–orbit shift and, unless the value is vertical, zero-point energy. A member may never have been made. Each ion has the lowest form that any start reached. Other isomers weren't searched for, and may lie lower. Thresholds of attachment aren't checked against measurements."], "members": [{"member": "e⁻ + MoCp → Mo⁻ + Cp", "ωB97M-V": 1.76, "PBE0-D3(BJ)": 1.86, "r²SCAN-D4": 1.77, "B2GP-PLYP-D3(BJ)": 1.92, "CCSD(T)": 1.66}, {"member": "e⁻ + MoCpH → MoH⁻ + Cp", "note": "The methods disagree on the spin of MoH⁻: the septet is lower in PBE0-D3(BJ) and r²SCAN-D4, by up to 0.05 eV. The relaxed MoH⁻ is taken as the quintet in every method. The quintet of MoCpH lies too close to its triplet to be sure of its spin. Its own record has more doubts.", "ωB97M-V": 2.6, "PBE0-D3(BJ)": 2.59, "r²SCAN-D4": 2.42, "B2GP-PLYP-D3(BJ)": 2.93, "CCSD(T)": 2.67}, {"member": "e⁻ + MoCpH2 → MoH2⁻ + Cp", "ωB97M-V": 2.48, "PBE0-D3(BJ)": 2.37, "r²SCAN-D4": 2.26, "B2GP-PLYP-D3(BJ)": 2.71, "CCSD(T)": 2.52}], "agreement": {"margin": 0.05, "all methods": {"on_each_member's_sign": {"agree": 3, "disagree": 0}, "on_each_pair's_order": {"agree": 3, "disagree": 0}}, "PBE0-D3(BJ) against ωB97M-V": {"on_each_member's_sign": {"agree": 3, "disagree": 0}, "on_each_pair's_order": {"agree": 3, "disagree": 0}, "mean_difference": -0.00667, "mean_absolute_difference_as_percent_of_the_mean_size": 3.2, "mean_absolute_difference_in_changes_between_members_as_percent_of_their_mean_size": 25.0}, "r²SCAN-D4 against ωB97M-V": {"on_each_member's_sign": {"agree": 3, "disagree": 0}, "on_each_pair's_order": {"agree": 3, "disagree": 0}, "mean_difference": -0.13, "mean_absolute_difference_as_percent_of_the_mean_size": 6.0, "mean_absolute_difference_in_changes_between_members_as_percent_of_their_mean_size": 27.4}, "B2GP-PLYP-D3(BJ) against ωB97M-V": {"on_each_member's_sign": {"agree": 3, "disagree": 0}, "on_each_pair's_order": {"agree": 3, "disagree": 0}, "mean_difference": 0.24, "mean_absolute_difference_as_percent_of_the_mean_size": 10.5, "mean_absolute_difference_in_changes_between_members_as_percent_of_their_mean_size": 20.2}, "CCSD(T) against ωB97M-V": {"on_each_member's_sign": {"agree": 3, "disagree": 0}, "on_each_pair's_order": {"agree": 3, "disagree": 0}, "mean_difference": 0.00333, "mean_absolute_difference_as_percent_of_the_mean_size": 3.1, "mean_absolute_difference_in_changes_between_members_as_percent_of_their_mean_size": 20.2}}}]}